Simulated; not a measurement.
{"formula": "K2SiSeS2", "space_group": "C2/m", "property": "band gap", "method": {"name": "HSE06, without phonons or spin–orbit coupling, but for the values that name the coupling", "program": "dft", "known_error": "In our tests on 150 semiconductors to which it gave 1 to 4 eV, HSE06 missed the measured gap by 0.3 eV on average, and was up to about 1 eV too narrow in ionic ones."}, "notes": ["Coordinates of k are in the reciprocal axes of the conventional cell."], "structure": {"cell": {"a": 12.984, "b": 6.672, "c": 9.38, "beta": 125.49}, "sites": [["K", "4i", 0.079, 0, 0.3668], ["K", "4i", 0.2978, 0, 0.1752], ["Si", "4i", 0.3818, 0, 0.8201], ["Se", "4i", 0.3892, 0, 0.5897], ["S", "4g", 0, 0.2564, 0], ["S", "4i", 0.2058, 0, 0.7765]], "relaxed_in": "r²SCAN+rVV10", "starting_structure": "a calculated one from the Open Quantum Materials Database"}, "values": {"band_gap_eV": 3.35, "gap_type": "indirect", "valence_top_at": "zone-boundary point k = (1, 0, 0)", "conduction_bottom_at": "zone-boundary point k = (1, 0, −0.5)", "least_direct_gap_eV": 3.62, "least_direct_gap_at": "zone-boundary point k = (1, 0, −0.5)", "band_gap_with_spin_orbit_eV": 3.33}, "ground_state": {"method": "r²SCAN+rVV10", "program": "dft", "energy_above_hull_meV_per_atom": 0, "band_gap_eV": 2.72, "magnetic_order": "none"}, "notes_on_the_results": {"notes": ["The gap with spin–orbit coupling is HSE06's, less the 0.02 eV that the coupling takes from the gap in r²SCAN on this structure."]}, "run_times": {"this_property": ["HSE06 single point with band energies (12 atoms, 36 k-points, bands at 4 k-points): 23 s on 16 vCPUs (Intel Xeon).", "r²SCAN single point, 2 runs (12 atoms): 11 s (36 k-points) and 18 s (120 k-points) on 4 vCPUs (Intel Xeon).", "r²SCAN single point with band energies (12 atoms, 36 k-points, bands at 76 k-points): 16 s on 16 vCPUs (Intel Xeon).", "r²SCAN single point with band energies, 2 runs (12 atoms, 36 k-points): 12 s (bands at 11 k-points) and 16 s (bands at 22 k-points) on 4 vCPUs (Intel Xeon).", "r²SCAN+SOC single point with band energies (12 atoms, 36 k-points, with a search for the band edges over many further k-points): 8 s on 16 vCPUs (AMD EPYC).", "Together these used 16 vCPU-minutes.", "Of these, the runs added for a study of the band edges with spin–orbit coupling (methods run: r²SCAN, r²SCAN+SOC) used 10 vCPU-minutes.", "A calculation may also rest on runs that weren't added for it."]}}